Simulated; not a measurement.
{"formula": "Na3FeSe3", "space_group": "P2_1/c", "property": "altermagnetism and spin splitting", "method": {"name": "r²SCAN", "program": "dft", "known_error": "Its classing of a given order agreed with a second analysis for all 137 antiferromagnets in our tests, so it is as sure as the calculated order and structure."}, "notes": ["The remaining notes are on the crystal's structure and ground state.", "r²SCAN can choose the wrong magnetic order, or give one to a crystal that really has none."], "caution": "The crystal's structure or ground state is in some doubt; see the notes after the results.", "structure": {"cell": {"a": 7.423, "b": 7.15, "c": 14.949, "beta": 119.47}, "sites": [["Na", "4e", 0.005, 0.0116, 0.2777], ["Na", "4e", 0.3803, 0.0114, 0.5952], ["Na", "4e", 0.4457, 0.5106, 0.6114], ["Fe", "4e", 0.0002, 0.6312, 0.4224], ["Se", "4e", 0.0099, 0.206, 0.9254], ["Se", "4e", 0.3009, 0.2299, 0.228], ["Se", "4e", 0.301, 0.7494, 0.4256]], "relaxed_in": "r²SCAN", "starting_structure": "a measured one from the Crystallography Open Database"}, "values": {"is_altermagnet": false, "largest_spin_moment_within_a_sphere_μB": 3.49, "best_other_order_less_best_altermagnet_meV_per_magnetic_atom": -168}, "ground_state": {"method": "r²SCAN", "program": "dft", "energy_above_hull_meV_per_atom": 0, "magnetic_order": "antiferromagnetic"}, "notes_on_the_results": {"notes": ["In the calculated order, spins are opposed in all of the Fe–Fe pairs at 2.99 Å. The real crystal's pattern can be another.", "It isn't an altermagnet, since an inversion takes one spin's atoms to the other's, which makes the two spins' bands the same at every k-point. Of the orders that were searched, the best altermagnet lies 168 meV per Fe higher. That compares the best order of each sort on the structure and k-points of the search's rougher runs, and so leaves out what each gains by relaxing.", "The remaining notes are on the crystal's structure and ground state.", "Without a U, the gap in r²SCAN of a compound with moments on an open d shell can be several times too narrow."]}}